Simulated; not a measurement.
{"formula": "Ca2RhAu3Ga4", "space_group": "P-4m2", "property": "Bader charges", "method": {"name": "r²SCAN, with Bader's analysis of the density", "program": "our DFT code", "known_error": "In our tests on over 100 crystals, our DFT code's and VASP's mean charges of an element differed by 0.01 e in the median, and by about 0.3 e at most, in perchlorates, where our DFT code's match a calculation with all the electrons."}, "notes": ["Sites are numbered by element in the order of the structure's list, and are given only where an element's atoms differ by 0.05 e or more.", "A Bader charge is not an oxidation state: in a salt it's usually smaller, and in an alloy it also counts how the atoms share the space.", "Our own script averages the atoms' charges, and gives any maximum of the density on a bond between two like atoms of a non-metal or metalloid to those atoms.", "Electrons between the atoms, as in an electride, count as an atom's unless the density has a maximum there.", "The values leave out spin–orbit coupling."], "values": {"mean_charges_e": {"Ca": 1.45, "Rh": -0.62, "Au": -1.19, "Ga": 0.32}, "charges_of_unlike_sites_e": {"Au1": -0.89, "Au2": -1.34, "Ga1": 0.35, "Ga2": 0.35, "Ga3": 0.29}, "mean_basin_volumes_Å3": {"Ca": 13.9, "Rh": 21.2, "Au": 26.5, "Ga": 16.2}}, "structure": {"cell": {"a": 4.16, "c": 11.185}, "sites": [["Ca", "2g", 0, 0.5, 0.2489], ["Rh", "1a", 0, 0, 0], ["Au", "1b", 0.5, 0.5, 0], ["Au", "2g", 0, 0.5, 0.6444], ["Ga", "1c", 0.5, 0.5, 0.5], ["Ga", "1d", 0, 0, 0.5], ["Ga", "2g", 0, 0.5, 0.8709]], "relaxed_in": "r²SCAN", "starting_structure": "a calculated one from the Alexandria database"}, "ground_state": {"method": "r²SCAN", "program": "our DFT code", "energy_above_hull_meV_per_atom": 32, "magnetic_order": "none"}, "run_times": {"this_property": ["Our DFT code, r²SCAN single point with Bader charges (10 atoms, 432 k-points): 42 s on 4 vCPUs (AMD EPYC)."]}}